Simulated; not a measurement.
{"formula": "LaSc2MgAu4", "space_group": "R-3m", "property": "Mössbauer parameters", "of": {"nucleus": "197Au"}, "method": {"name": "r²SCAN", "program": "dft", "known_error": "Those of linear gold(I) were 11 to 38% too small, and those of square-planar gold(III) up to 1.9 mm/s off, most of all where the measured one is near zero."}, "notes": ["Spin–orbit coupling is left out, which can move the gradients at and beside Au. In our tests it moved some heavy elements' by next to nothing, and Bi's in Bi₂Se₃ by over half.", "The line was fitted to shifts from −1.47 to +2.45 mm/s, so one outside that range may be further off."], "values": {"sites": {"Au1": {"isomer_shift_mm_per_s": null, "quadrupole_splitting_mm_per_s": 0.0, "Vzz_1e21_V_per_m2": 0.034, "asymmetry": 0, "Vzz_axis": "along c (towards a neighbouring Sc)"}, "Au2": {"isomer_shift_mm_per_s": null, "quadrupole_splitting_mm_per_s": 0.29, "Vzz_1e21_V_per_m2": 2.77, "asymmetry": 0, "Vzz_axis": "along c (towards a neighbouring Mg)"}}}, "structure": {"cell": {"a": 4.718, "c": 26.618}, "sites": [["La", "3a", 0, 0, 0], ["Sc", "6c", 0, 0, 0.2364], ["Mg", "3b", 0, 0, 0.5], ["Au", "6c", 0, 0, 0.1255], ["Au", "6c", 0, 0, 0.3979]], "relaxed_in": "r²SCAN", "starting_structure": "a calculated one from the Alexandria database"}, "ground_state": {"method": "r²SCAN", "program": "dft", "energy_above_hull_meV_per_atom": 39, "magnetic_order": "none"}, "notes_on_the_results": {"notes": ["The parameters are for atoms at rest. Velocities are for the γ ray of 77.3 keV. The splitting has the sign of eQVzz, for the ground level's tabulated quadrupole moment Q of +547 mb (Stone, IAEA, INDC(NDS)-0833, 2021). A site's number counts its element's sites in the structure's order.", "At Au1 the isomer shift comes out as +5.28 mm/s.", "At Au2 the isomer shift comes out as +6.76 mm/s.", "By Löwdin's projections in the DFT code, Au1's d orbitals hold 9.65 electrons, and dxy + dx²−y² − (dxz + dyz)/2 − dz² is 0.00, with z along the axis of Vzz; Au2's d orbitals hold 9.62 electrons, and dxy + dx²−y² − (dxz + dyz)/2 − dz² is −0.04, with z along the axis of Vzz. These counts move charge from anions to cations, so they compare only between sites with like neighbours, and to about 0.03 electron. A positive imbalance makes Vzz more positive, but uneven p orbitals, which aren't counted, often outweigh it.", "The isomer shift is against a source in Pt, from the density at the nucleus by a straight line that is fitted to the measured shifts of 12 sites. It misses those by nearly a fifth of their range, so the shift isn't given as a value."]}, "run_times": {"this_property": ["r²SCAN single point with electric field gradients (8 atoms, 2,916 k-points): 2.3 min on 4 vCPUs (Intel Xeon).", "r²SCAN single point with electric field gradients on a coarser k-mesh as a check (8 atoms, 1,323 k-points): 49 s on 4 vCPUs (Intel Xeon).", "r²SCAN single point (8 atoms, 578 k-points): 27 s on 4 vCPUs (AMD EPYC).", "Together these used 14 vCPU-minutes."]}}